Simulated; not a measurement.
{"formula": "TlAgTiF6", "space_group": "P3", "property": "electric field gradients and quadrupole couplings", "method": {"name": "r²SCAN", "program": "dft", "known_error": "In our tests on 74 crystals, 83 quadrupole couplings of various elements lay typically 10% from the measured ones, and within 25% four times in five, though small ones can be far off."}, "notes": ["The gradients are for atoms at rest. Vzz is the tensor's principal value of largest size. A coupling is the size of eQVzz/h, for the isotope's tabulated quadrupole moment Q (Stone, IAEA, INDC(NDS)-0833, 2021). A site's number counts its element's sites in the structure's order.", "Spin–orbit coupling is left out, which can move the gradients at and beside Tl. In our tests it moved some heavy elements' by next to nothing, and Bi's in Bi₂Se₃ by over half.", "We haven't compared a gradient at Tl with measurement, so the known error doesn't cover it.", "The remaining notes are on the crystal's structure and ground state.", "r²SCAN puts Cu's and Ag's filled d levels too high, so such a compound's gap is typically 1 to 2 eV too narrow, and can close.", "With spin–orbit coupling a gap in r²SCAN is usually too narrow, so it needn't be nearer the real one than the gap without."], "caution": "Some of these results are doubtful; see the notes after them.", "structure": {"cell": {"a": 5.771, "c": 5.048}, "sites": [["Tl", "1a", 0, 0, 0], ["Ag", "1b", "1/3", "2/3", 0.4613], ["Ti", "1c", "2/3", "1/3", 0.6073], ["F", "3d", 0.3711, 0.2671, 0.3932], ["F", "3d", 0.4694, 0.0293, 0.8154]], "relaxed_in": "r²SCAN", "starting_structure": "a calculated one from the Alexandria database"}, "values": {"sites": {"Tl": {"Vzz_1e21_V_per_m2": 1.32, "asymmetry": 0.0}, "Ag": {"Vzz_1e21_V_per_m2": 3.18, "asymmetry": 0.0}, "Ti": {"Vzz_1e21_V_per_m2": 0.48, "asymmetry": 0.0, "Vzz_axis": "along c", "isotope": "49Ti", "quadrupole_coupling_size_MHz": 2.89, "highest_NQR_line_MHz": 0.619}, "F1": {"Vzz_1e21_V_per_m2": 4.38, "asymmetry": 0.92}, "F2": {"Vzz_1e21_V_per_m2": 3.77, "asymmetry": 0.19}}}, "ground_state": {"method": "r²SCAN", "program": "dft", "energy_above_hull_meV_per_atom": 26, "magnetic_order": "none"}, "notes_on_the_results": {"notes": ["Where the asymmetry is near 1, Vzz's sign and axis say little.", "The remaining notes are on the crystal's structure and ground state.", "The crystal's relaxation began in space group P1 with 9 atoms in the primitive cell, and ended within 0.03 Å of the higher symmetry of space group P3."]}, "run_times": {"this_property": ["r²SCAN single point with electric field gradients (9 atoms, 288 k-points): 12 s on 16 vCPUs (Intel Xeon)."]}}